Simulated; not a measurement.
{"material": "amorphous Hf₅₃Zr₄₇ oxynitride with 13% N", "family": "amorphous high-κ oxides", "design": {"base": "Zr", "second": "Hf", "second_percent": 53, "third": null, "third_percent": 0, "fourth": null, "fourth_percent": 0, "nitrogen": 13}, "nominal_atomic_percent": {"Hf": 18.42, "N": 8.48, "O": 56.77, "Zr": 16.33}, "method": "The learned potential PET-MAD-S 1.6 cooled 6 melts of about 99 atoms (starting temperature 4300 to 4500 K) at 95 to 290 K/ps, with its pressure corrected to DFT's, to 45% of their starting temperature, and then to 300 K in a few ps. r²SCAN+rVV10 then relaxed each glass's atoms and volume at 0 K. Springs kept the hot anions from pairing. So fast a quench leaves more disorder than a real glass has, and the composition may really crystallise or unmix. VASP then calculated the cells in r²SCAN+rVV10 at one k-point, without spin. A learned potential proposes how the ions follow a strain or a field, and directions in which it slides are pinned. That can leave one cell's modulus a fifth too high. The moduli are Voigt's averages, an upper bound. Neighbours are counted within 1.32 times the cation's usual distance to its three nearest anions, and their means are over the cations. The mean bond length averages each kind of bond's median. The formation energy is from the elements' crystals and molecules, with no correction. The electrons' responses are plain r²SCAN's. The spectrum is of independent electrons on a finer mesh, with the empty bands raised by HSE06's shift. Tauc's line is fitted where α is 30,000 to 200,000 per cm, and no gap is given where it ends well below the cells' lowest transitions. The index is at 633 nm, from ε∞ in a finite field, with that spectrum's dispersion.", "check_against_measurements": {"summary": "Against measurements on dense films and bulk glasses of oxides and oxynitrides, this method's mean error, and its root-mean-square error in a change, were: density 1% low and 5% (45 cases); Young's modulus 18% low and 21% (29 cases); index 1% high and 3% (34 cases); dielectric constant κ 3% low and 37% (76 cases); Tauc gap 13% low and 23% (31 cases, and 1 with no value). Over amorphous materials of all sorts, they were 1% high and 2% for 50 bond lengths, and 1% high and 13% for 53 coordination numbers. No formation energy or thermal conductivity was compared.", "properties": {"density": {"bar": "met", "least_change_taken_as_resolved": "12%"}, "Young's modulus": {"bar": "missed, with an error in a change of 21% (23% among films), against a bar of 11% and 64% for predicting no change", "least_change_taken_as_resolved": "26%"}, "refractive index": {"bar": "missed, with an error in a change of 4.1% among films, against a bar of 3.5% and 19% for predicting no change", "least_change_taken_as_resolved": "7%"}, "dielectric constant κ": {"bar": "missed, with an error in a change of 37% (45% among films), against a bar of 15% and 90% for predicting no change", "least_change_taken_as_resolved": "57%"}, "Tauc gap": {"bar": "missed, with an error in a change of 23%, against a bar of 9% and 39% for predicting no change", "least_change_taken_as_resolved": "26%"}, "mean bond length": {"bar": "missed, with an error in a change of 2.7% among films, against a bar of 2% and 22% for predicting no change", "least_change_taken_as_resolved": "4%"}, "mean coordination number": {"bar": "missed, with an error in a change of 13% (15% among films), against a bar of 10% and 69% for predicting no change", "least_change_taken_as_resolved": "17%"}}}, "known_limit": "In the comparison with measurements, five of nine films with much La or Zr had a calculated κ of 1.6 to 1.8 times the measured one, though two of LaLuO₃ had a third too little. So a rise in κ that comes from adding either may not be real.", "density_g_per_cm3": {"mean": 7.732, "standard_error": 0.069, "cells": 6}, "youngs_modulus_gpa": {"mean": 141.263, "standard_error": 6.246, "cells": 6}, "refractive_index": {"mean": 2.249, "standard_error": 0.005, "cells": 4}, "static_dielectric_constant": {"mean": 22.882, "standard_error": 1.208, "cells": 4}, "tauc_gap_ev": {"mean": 3.953, "standard_error": 0.099, "cells": 4}, "mean_coordination": {"mean": 6.33, "standard_error": 0.064, "cells": 6}, "mean_bond_length_angstrom": {"mean": 2.125, "standard_error": 0.002, "cells": 6}, "formation_energy_ev_per_atom": {"mean": -3.401, "standard_error": 0.012, "cells": 6}, "neighbours": {"Hf": {"N": {"number": 0.945, "median_distance_angstrom": 2.112}, "O": {"number": 5.339, "median_distance_angstrom": 2.114}}, "N": {"Hf": {"number": 2.06, "median_distance_angstrom": 2.112}, "Zr": {"number": 1.68, "median_distance_angstrom": 2.138}}, "O": {"Hf": {"number": 1.727, "median_distance_angstrom": 2.114}, "Zr": {"number": 1.588, "median_distance_angstrom": 2.136}}, "Zr": {"N": {"number": 0.866, "median_distance_angstrom": 2.138}, "O": {"number": 5.515, "median_distance_angstrom": 2.136}}}, "spectrum": {"note": "Near and below the gap it includes the defect states that so fast a quench leaves.", "photon_energy_ev": [3.0, 3.5, 4.0, 4.5, 5.0, 5.5, 6.0, 6.5, 7.0], "epsilon_2": [0.0, 0.0, 0.047, 0.388, 1.125, 2.35, 3.365, 4.327, 5.164]}, "notes_on_the_results": {"remarks": ["1 of the 6 melts showed Bragg peaks at first, and ended amorphous only when cooled again, faster.", "HSE06's highest filled and lowest empty levels at Γ, which may be a defect's, lie 4.32, 3.91, 4.13, 3.57 eV apart in the cells. It puts the six levels on each side of the gap 0.93 eV further apart, on average, than r²SCAN does.", "Tauc's line is fitted to the cells' mean r²SCAN spectrum of independent electrons, raised by that much, where α is 30,000 to 200,000 cm⁻¹. α first reaches 10,000 cm⁻¹ at 4.20 eV and 100,000 cm⁻¹ at 5.00 eV.", "The cells' own indices are 2.251, 2.236, 2.247, 2.260, and those cells' mean density is 7.632 g/cm³."]}, "run_times": ["melt and quench on the learned potential PET-MAD-S 1.6, 6 runs (98 to 103 atoms): 3,964 to 7,772 s each on 4 vCPUs (AMD EPYC, Intel Xeon).", "r²SCAN+rVV10 relaxation in VASP, 6 runs (98 to 103 atoms): 253 to 868 s each on 16 vCPUs (AMD EPYC, Intel Xeon).", "r²SCAN response to a field in VASP, 4 runs (98 to 103 atoms): 1,109 to 1,360 s each on 16 vCPUs (AMD EPYC, Intel Xeon).", "r²SCAN+rVV10 force constants in VASP, 4 runs (98 to 103 atoms): 480 to 916 s each on 16 vCPUs (AMD EPYC, Intel Xeon).", "r²SCAN+rVV10 elastic constants in VASP, 6 runs (98 to 103 atoms): 768 to 1,756 s each on 16 vCPUs (AMD EPYC, Intel Xeon).", "HSE06 levels in VASP, 4 runs (98 to 103 atoms): 182 to 345 s each on 16 vCPUs (AMD EPYC, Intel Xeon).", "r²SCAN optical spectrum in VASP, 4 runs (98 to 103 atoms): 581 to 946 s each on 16 vCPUs (AMD EPYC)."]}